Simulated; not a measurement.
{"formula": "BaCu3Pd4O12", "space_group": "Im-3", "property": "Bader charges", "method": {"name": "r²SCAN+U (U = 3 eV on Cu), with Bader's analysis of the density", "program": "our DFT code", "known_error": "In our tests on over 100 crystals, our DFT code's and VASP's mean charges of an element differed by 0.01 e in the median, and by about 0.3 e at most, in perchlorates, where our DFT code's match a calculation with all the electrons."}, "notes": ["A Bader charge is not an oxidation state: in a salt it's usually smaller, and in an alloy it also counts how the atoms share the space.", "Our own script averages the atoms' charges, and gives any maximum of the density on a bond between two like atoms of a non-metal or metalloid to those atoms.", "Electrons between the atoms, as in an electride, count as an atom's unless the density has a maximum there.", "The remaining notes are on the crystal's structure and ground state.", "r²SCAN+U can choose the wrong magnetic order, or give one to a crystal that really has none."], "caution": "The crystal's structure or ground state is in some doubt; see the notes after the results.", "structure": {"cell": {"a": 7.545}, "sites": [["Ba", "2a", 0, 0, 0], ["Cu", "6b", 0, 0.5, 0.5], ["Pd", "8c", 0.25, 0.25, 0.25], ["O", "24g", 0, 0.1796, 0.3176]], "relaxed_in": "r²SCAN+U (U = 3 eV on Cu)", "starting_structure": "a calculated one from the Alexandria database"}, "values": {"mean_charges_e": {"Ba": 1.57, "Cu": 1.26, "Pd": 1.48, "O": -0.94}, "mean_basin_volumes_Å3": {"Ba": 18.4, "Cu": 9.4, "Pd": 10.9, "O": 10.4}}, "ground_state": {"method": "r²SCAN+U", "program": "our DFT code", "energy_above_hull_meV_per_atom": 52, "magnetic_order": "ferromagnetic", "kind_of_order_is_decided_in_this_method": false}, "notes_on_the_results": {"notes": ["The remaining notes are on the crystal's structure and ground state.", "The magnetic order is undecided, since the lowest states are too close to rank with confidence.", "The crystal comes out as a metal with its U, which suits insulators: a U favours moments, and an order of charges or orbitals that would open a gap can be missed."]}, "run_times": {"this_property": ["Our DFT code, r²SCAN+U single point with Bader charges (20 atoms, 8×8×8 k-mesh, spin-polarised): 37 s on 16 vCPUs (Intel Xeon)."]}}